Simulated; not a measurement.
{"film": "amorphous In–Zn oxide (In:Zn = 1:1)", "defect": "one H in an oxygen vacancy", "series": "Single H atoms in oxygen vacancies in amorphous In–Zn oxide (In:Zn = 1:1), from site to site", "method": "Plane-wave PAW DFT in our DFT code, at the one k-point (¼, ¼, ¼) and at the film's own fixed lattice. r²SCAN found the structures, with the middle of a smooth cutoff at 330 eV in the searches and then at 540 eV. HSE06, DD-PBE0 and HISS are single points at those structures, at 510 eV. DD-PBE0 has 1/ε∞ = 0.248 of exact exchange, by the film's calculated ε∞, and HISS is a double range-separated hybrid. An even number of electrons was relaxed without spin, and then tested for a lower magnetic state in r²SCAN, but in the hybrids only at saddles with a narrow gap. \"HSE06, relaxed\" is no single point, but has each structure converged again in HSE06. At each charge DFT relaxed starting structures about the site, and for a full shell that stayed there a learned potential proposed more. The lowest form at the site was taken, which needn't be the lowest in the cell. Where hops were searched, it then settled, step by step, into any lower minimum that it reaches with its electrons kept, either over less than 0.2 eV or, if that minimum is no hop away, by a way no higher than its lowest hop. Values are for the settled form unless they say otherwise. Only forms with the H on metal were searched, and a hydroxyl beside trapped electrons may lie lower. Further electrons count as the defect's if a metal within 4.2 Å of the H has a good share of them, so their trap may be a new bond beside it. Some starts at −1 moved metals or an O by 1 to 3 Å to make room for one, and how fast such a form arises is unknown. The learned potential followed up only the first round of those starts, and only where that gave a new or lower form. A formation energy has the Fermi level at the conduction edge, counts O from ½O₂ and H from ½H₂ at rest, and has Kumagai and Oba's correction for a charge's images. A level (q/q′) is the Fermi level at which those charges tie. Levels are counted from the same method's conduction edge in the perfect cell, with its atoms at rest, so a negative one is in the gap and a positive one in the band. That edge is at Γ, from a 2×2×2 mesh. Electrons that spread over more than a quarter of the atoms are the band's, and give no value. Atoms' shares and charges, lengths and harmonic wavenumbers are r²SCAN's. A free energy adds the ideal gas and three modes for each atom that comes or goes, and no other change in the film's vibrations or edges. To see whether the glass itself had relaxed, each full shell's form was undone, with any missing O put back in the best of up to 25 holes. A form one hop away wasn't, and may include such a gain. It's the end of one of the lowest few hops, and others may end lower. In, Ga and Zn count as bonded to O within 2.65, 2.35 and 2.5 Å, and to H within 2.45, 2.2 and 2.25. A bond to O is broken or made if it passes that by 0.15 Å on both sides. Coordinates are in Å from the O, the vacant site, the H or the middle of two H.", "film's_making": "The film is modelled by 7 cubic, periodic and stoichiometric cells of 162 atoms, with no surface and no hydrogen of their own. A learned potential cooled each from a melt, at 10 K/ps from 1,900 to 700 K, at no pressure. 5 more of this film's cells were dropped for beginning to crystallise. r²SCAN relaxed the cells to zero pressure, though a cube keeps a shear stress of about 1 GPa, and aged them: it put a vacancy (neutral, and +2) or a proton at each O, or a hydride beside each metal atom, relaxed, undid that and relaxed again, and kept any form that was over 0.04 eV lower with no O–O or metal–metal bond. A wider search can still find lower ones. A sputtered or ALD film isn't made so, and its structure may differ.", "known_errors": "At 34 sites r²SCAN's search was repeated with twice the effort and another seed. Of their 60 forms, 49 kept their energy within 0.05 eV. Seven came out lower, by up to 0.4 eV (about 30% of r²SCAN's gap), and four higher, by up to 0.75. Forms in five compositions were relaxed again in cells eight times as large, in r²SCAN at the lower cutoff and with no new search. Some bare vacancies then gave their electrons to the band, and fell by 0.4 to 1.5 eV (30% of r²SCAN's gap or more), so the small cell can hold forms that a film wouldn't. They were all three neutral ones whose filled level lay within 0.3 eV of the conduction edge, three of 13 from there to 0.7, and seven of nine at +1 within 0.6, but none of 13 deeper forms. With electrons kept at the defect, 39 levels moved by 0.05 eV (root mean square; 4% of that gap), and 81 formation energies by 0.06, but 20 others, in which more than five atoms move over 0.5 Å, by 0.18 (15%). At the same structures, 16 r²SCAN levels differed in VASP by 0.04 eV, and 40 formation energies by 0.07 (root mean squares; 3 and 5% of the gap). From each method's conduction edge, 29 levels lay on average 0.57 eV higher in r²SCAN than in the RPA with G₀W₀'s edge, and 0.40 higher in HSE06 (19 and 14% of G₀W₀'s gap). DD-PBE0's and HISS's differed from the RPA's by 2 and 5% of it (root mean squares), though their gaps are 17% wider. Those tests were made before starts that rearrange the film were added at −1. With about twice the starts, that form's energy then stayed within 0.05 eV at 11 of 16 sites, fell at two, by up to 0.7 eV (about half of r²SCAN's gap), and rose at three, by up to 0.5. In cells eight times as large, 20 forms with two electrons trapped beside one H were relaxed again too. Five of the nine whose filled level lay over r²SCAN's conduction edge or within 0.3 eV of it gave them to the band, but none of 11 deeper ones. With their electrons kept, their levels moved by 0.05 eV (root mean square; 3% of r²SCAN's gap). ", "lab_check": "We found no measured thermodynamic level or formation energy of this defect in an amorphous film, so those and their trends with composition are unchecked. In crystalline ZnO, r²SCAN makes H on an O site a shallow donor, as is observed. Five of hydrogen's harmonic wavenumbers in crystalline ZnO and In₂O₃ were 5.3% from measured ones in r²SCAN (root mean square, with the stretches' anharmonicity taken out), which just misses our bar of 5%. This defect's two were 8% low and 5% high. HSE06's gap of amorphous InGaZnO₄ is 21% under measured ones, and DD-PBE0's and HISS's are 8 to 9% over.", "cell": {"atoms": "In36 Zn36 O90", "side_Å": 12.81, "film's_density_g/cm³": 6.32}, "site": "cell 7, site 131 (In3Zn), an O that was chosen at random, apart from its cell's others", "that_O_in_the_perfect_film": {"its_metals_(and_how_many_O_each_has)": "Zn at 1.93 Å (4 O), In at 2.11 Å (6 O), In at 2.13 Å (6 O), In at 2.62 Å (6 O)", "Bader_charge_e": -1.31, "electron's_potential_energy_over_the_mean_at_O_eV": -0.17, "atoms_within_3.5_Å_xyz": "O 0.00 0.00 0.00; Zn -1.29 1.43 0.16; In 0.98 -0.15 1.86; In -1.09 -0.82 -1.63; In 2.06 0.55 -1.52; O 2.72 0.15 0.41; O 0.49 0.10 -2.85; O 1.30 -2.27 1.40; O -2.56 0.84 -1.26; In -0.54 -2.87 0.57; O 0.01 -2.73 -1.52; O -2.68 0.86 1.41; O -2.42 -2.19 -0.32; O -0.60 3.21 0.39; O -0.35 0.73 3.31; Zn 2.91 -1.77 0.27; O 1.88 2.60 -1.34; O 1.83 2.17 2.04"}, "cell's_gap_eV": {"r²SCAN": 0.79, "HSE06": 1.88, "DD-PBE0": 2.55, "HISS": 2.76, "HSE06, relaxed": 1.96}, "calculated_static_permittivity_in_the_correction": 14.6, "charges": [{"charge": "+1", "starting_structures": "25", "hydrogen_is": "H on metal", "hydrogen": [{"nearest_O_Å": 2.686, "its_metals": "Zn at 1.65 Å (3 O), In at 1.97 Å (5 O)", "Bader_charge_e": -0.46}], "from_the_chosen_site_Å": 0.38, "film's_change": {"furthest_move": "Zn by 0.86 Å", "move_over_0.5_Å": "1 Zn and 1 In", "bonds_broken": "1 In–O and 1 Zn–O", "bonds_made": "1 In–O and 1 Zn–O"}, "atoms_within_3.5_Å_xyz": "H 0.00 0.00 0.00; Zn -0.97 1.33 0.04; In 1.13 -0.13 1.61; In -1.19 -0.66 -2.06; O 2.68 0.21 0.05; O 1.40 -2.21 1.05; O -2.15 1.15 -1.50; O -2.50 0.85 1.12; In -0.42 -2.85 0.18; O -0.18 0.78 3.00; In 2.33 0.61 -1.98; O 0.58 0.14 -3.06; O 0.15 -2.51 -1.85; O -2.30 -2.08 -0.67; O -0.39 3.16 0.15; O -1.48 -2.13 1.92; Zn 3.01 -1.71 -0.09; O 2.05 2.22 1.76", "H's_wavenumbers_cm⁻¹": [1495, 925, 575], "formation_energy_eV": {"r²SCAN": 2.81, "HSE06": 2.82, "DD-PBE0": 3.12, "HISS": 3.52, "HSE06, relaxed": 2.83}, "of_which_the_images'_correction_in_r²SCAN_eV": 0.07, "a_lower_form_one_hop_away": {"hop": "from H on metal to a hydroxyl", "barrier_in_r²SCAN_eV": 1.35, "formation_energy_eV": {"r²SCAN": 2.44, "HSE06": 2.36, "DD-PBE0": 2.67, "HISS": 3.22, "HSE06, relaxed": 2.37}}, "to_add_for_a_free_energy_eV": {"for its O, against 0.2 bar of O₂": {"100 °C": -0.38}, "for its H, against 0.05 bar of H₂": {"100 °C": 0.3}, "note": "Those two gases can't be in equilibrium together. In H₂, water sets a far lower potential for O, which wasn't calculated."}}, {"charge": "0", "starting_structures": "10, of which 8 gave electrons to the conduction band", "hydrogen_is": "H on metal", "hydrogen": [{"nearest_O_Å": 2.635, "its_metals": "Zn at 1.63 Å (2 O), In at 1.95 Å (5 O)", "Bader_charge_e": -0.44}], "trapped_electrons": {"of_the_highest_filled_level": "In with 4 O has 20% (and gains 0.45 e), Zn with 2 O has 15% (and gains 0.31 e)", "closest_of_those_metals": "In–Zn at 2.89 Å, against 2.89 in the perfect film"}, "from_the_chosen_site_Å": 0.42, "film's_change": {"furthest_move": "O by 3.32 Å", "move_over_0.5_Å": "2 O and 2 Zn", "bonds_broken": "3 In–O and 2 Zn–O", "bonds_made": "3 In–O and 3 Zn–O"}, "trapped_electrons'_Kohn–Sham_level_eV": {"r²SCAN": -0.3, "HSE06": -0.88, "DD-PBE0": -1.53, "HISS": -1.48, "HSE06, relaxed": -0.86}, "formation_energy_eV": {"r²SCAN": 4.88, "HSE06": 4.82, "DD-PBE0": 4.83, "HISS": 5.29, "HSE06, relaxed": 4.8}}, {"charge": "−1", "starting_structures": "126, of which 98 gave electrons to the conduction band, 1 trapped their charge elsewhere in the film and 2 went to another place or bonding", "hydrogen_is": "H on metal", "hydrogen": [{"nearest_O_Å": 2.725, "its_metals": "Zn at 1.70 Å (2 O), In at 1.77 Å (5 O)", "Bader_charge_e": -0.45}], "trapped_electrons": {"of_the_highest_filled_level": "In with 4 O has 18% (and gains 0.70 e), Zn with 2 O has 17% (and gains 0.48 e)", "closest_of_those_metals": "In–Zn at 2.58 Å, against 2.89 in the perfect film"}, "from_the_chosen_site_Å": 0.69, "film's_change": {"furthest_move": "O by 3.31 Å", "move_over_0.5_Å": "2 O and 2 Zn", "bonds_broken": "3 In–O and 2 Zn–O", "bonds_made": "3 In–O and 3 Zn–O"}, "atoms_within_3.5_Å_xyz": "H 0.00 0.00 0.00; Zn -1.12 1.13 -0.61; In 1.13 -0.22 1.35; In -0.88 -0.72 -2.39; O 2.71 0.16 -0.26; O -2.59 0.82 0.63; O 1.43 -2.31 0.71; O -0.23 0.73 2.73; In -0.40 -2.91 -0.12; O -1.51 -2.10 1.60; O -0.56 2.99 -0.27; O 2.02 2.18 1.45; O -2.25 -2.26 -1.01; In 2.39 0.61 -2.27; O 0.27 -2.62 -2.17", "H's_wavenumbers_cm⁻¹": [1811, 770, 470], "trapped_electrons'_Kohn–Sham_level_eV": {"r²SCAN": -0.26, "HSE06": -0.85, "DD-PBE0": -1.49, "HISS": -1.39, "HSE06, relaxed": -0.91}, "formation_energy_eV": {"r²SCAN": 4.89, "HSE06": 4.53, "DD-PBE0": 4.25, "HISS": 4.58, "HSE06, relaxed": 4.48}, "of_which_the_images'_correction_in_r²SCAN_eV": 0.04, "to_add_for_a_free_energy_eV": {"for its O, against 0.2 bar of O₂": {"100 °C": -0.38}, "for its H, against 0.05 bar of H₂": {"100 °C": 0.3}, "note": "Those two gases can't be in equilibrium together. In H₂, water sets a far lower potential for O, which wasn't calculated."}}], "level_(+1/−1)_from_the_conduction_edge_eV": {"r²SCAN": 1.04, "HSE06": 0.85, "DD-PBE0": 0.56, "HISS": 0.53, "HSE06, relaxed": 0.82}, "that_level_with_the_lower_forms_one_hop_away_eV": {"r²SCAN": 1.23, "HSE06": 1.09, "DD-PBE0": 0.79, "HISS": 0.68, "HSE06, relaxed": 1.06}, "stable_charge_at_the_conduction_edge,_before_any_hop": {"r²SCAN": "+1", "HSE06": "+1", "DD-PBE0": "+1", "HISS": "+1", "HSE06, relaxed": "+1"}, "those_methods_agree_on_it": true, "formation_energy_of_this_site's_vacancy_with_no_H,_before_any_settling_elsewhere,_by_charge_eV": {"+2": {"r²SCAN": 3.04, "HSE06": 3.13, "DD-PBE0": 3.74, "HISS": 4.29, "HSE06, relaxed": 3.15}, "0": {"r²SCAN": 3.36, "HSE06": 3.15, "DD-PBE0": 3.17, "HISS": 3.67, "HSE06, relaxed": 3.15}}, "energy_of_filling_it_from_H₂,_for_each_H,_with_electrons_at_the_conduction_edge_eV": {"from charge 0 to +1": {"r²SCAN": -0.55, "HSE06": -0.33, "DD-PBE0": -0.05, "HISS": -0.15, "HSE06, relaxed": -0.32}, "from charge +2 to +1": {"r²SCAN": -0.22, "HSE06": -0.31, "DD-PBE0": -0.62, "HISS": -0.77, "HSE06, relaxed": -0.32}}, "notes": ["At charge 0, in r²SCAN, the highest filled level lies over the conduction edge or within 0.6 eV of it, so in a larger cell the band may take its electrons.", "At charge −1, in r²SCAN, the highest filled level lies over the conduction edge or within 0.3 eV of it, so in a larger cell the band may take its electrons.", "At charge −1, the film doesn't go back once the defect is undone, but in r²SCAN stays 1.08 eV over where it began."], "note_on_the_runs": "A run of rough relaxations has up to four, with the time of all and the steps of the longest.", "run_times": ["rough r²SCAN relaxations of a search, in our DFT code, 20 runs (162 atoms): 63 to 777 s each on 8 vCPUs (AMD EPYC, Intel Xeon).", "relaxations with a learned potential, and not DFT, 2 runs (162 atoms): 5 to 7 s each on one shared H100.", "rough r²SCAN relaxations of a search, in our DFT code, 61 runs (162 atoms): 100 to 2,829 s each on 4 vCPUs (AMD EPYC, AMD EPYC 9755, Intel Xeon).", "r²SCAN relaxation and single point, in our DFT code, 5 runs (162 atoms): 237 to 597 s each on 8 vCPUs (AMD EPYC, AMD EPYC 9755).", "single points in HSE06, DD-PBE0, HISS, with the search for lower states, in our DFT code, 3 runs (162 atoms): 44 to 127 s each on one H100.", "HSE06 relaxation and single point, in our DFT code, 3 runs (162 atoms): 22 to 64 s each on one H100.", "single points in HSE06, DD-PBE0, HISS, with the search for lower states, in our DFT code, 2 runs (162 atoms): 44 to 60 s each on one H200.", "HSE06 relaxation and single point, in our DFT code, 2 runs (162 atoms): 21 to 24 s each on one H200.", "r²SCAN force constants by finite differences, in our DFT code, 3 runs (162 atoms): 198 to 314 s each on 8 vCPUs (AMD EPYC, AMD EPYC 9755).", "the molecule O₂ in each method, in our DFT code (2 atoms): 44 s on one H200.", "the molecule H₂ in each method, in our DFT code (2 atoms): 56 s on one H200.", "rough r²SCAN relaxations of a search, in our DFT code (162 atoms): 11 s on one H200.", "r²SCAN relaxation and single point, in our DFT code (162 atoms): 11 s on one H200.", "single points in r²SCAN, HSE06, DD-PBE0, HISS, with the search for lower states, in our DFT code (162 atoms): 129 s on one H200.", "single points in HSE06, with the search for lower states, in our DFT code (162 atoms): 36 s on one H200."]}